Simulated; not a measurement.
{"formula": "Ag2MgSnS4", "space_group": "I-4", "property": "vacancy", "of": {"defect": "Ag vacancy", "site": ["Ag", "2a", 0, 0, 0], "charge": 0}, "method": {"name": "r²SCAN supercell, relaxed in a fixed cell", "program": "dft", "known_error": "In 25 pure metals the vacancy's energy was 0.3 eV from the measured one on average and up to 1.1 eV off, and five vacancies other than O's in compounds with a gap were 0.2 to 1.1 eV too low; no alloy or metallic compound was checked, and of magnetic compounds only two oxides, whose O vacancies were 0.3 and 0.9 eV too high."}, "notes": ["It is in a supercell of 64 atoms that repeats every 11.7 Å.", "In the compound the chemical potential of Ag is at most its element's, and wherever it is lower, the vacancy costs less by as much.", "This functional tends to spread holes that may really be localised, with a distortion and a deep level, and no starting structure was made to localise a single one.", "Only the neutral defect was calculated, though in a crystal with a gap a charged one may cost less.", "An element's sites are numbered in the order in which the structure lists them.", "The values leave out spin–orbit coupling.", "The remaining notes are on the crystal's structure and ground state.", "r²SCAN puts Cu's and Ag's filled d levels too high, so such a compound's gap is typically 0.6 to 1.1 eV too narrow, and can close."], "caution": "Some of these results are doubtful; see the notes after them.", "structure": {"cell": {"a": 5.84, "c": 11.214}, "sites": [["Ag", "2a", 0, 0, 0], ["Ag", "2c", 0, 0.5, 0.25], ["Mg", "2b", 0, 0, 0.5], ["Sn", "2d", 0, 0.5, 0.75], ["S", "8g", 0.2306, 0.254, 0.6254]], "relaxed_in": "r²SCAN", "starting_structure": "a calculated one from the Alexandria database"}, "values": {"formation_energy_with_its_atom_put_in_its_element_eV": 1.25, "the_same_with_no_atom_moved_eV": 1.46, "element_as": "fcc Ag (space group Fm-3m)", "change_of_net_moment_muB": null}, "ground_state": {"method": "r²SCAN", "program": "dft", "energy_above_hull_meV_per_atom": 5, "magnetic_order": "none"}, "notes_on_the_results": {"notes": ["Of the sites that DFT relaxed, the cheapest is Ag1.", "Relaxing moves the nearest atoms: 4 S by 0.16 Å inwards.", "It has no moment in this cell, where both spins share an odd number of electrons equally, though a lone vacancy would have at least one unpaired. The crystal's gap in r²SCAN is 1.26 eV, and the vacancy leaves 1.0 holes in the valence band or near it. Electrons or holes crowd the band of so small a cell, and an estimate of that, 0.11 eV, has been taken off the energy. Even so, the vacancy's energy can lie 0.5 eV from a lone one's.", "A learned potential (PET-OMat) gave DFT its first guesses, and found no other low minimum by pushing the atoms around this vacancy. Also relaxed: Ag2, 0.01 eV higher (its largest move is S's 0.12 Å)."]}, "run_times": {"this_property": ["The learned potential PET-OMat, relaxations of a supercell with a vacancy (63 atoms, 2 defect positions): 29 s on 16 vCPUs (Intel Xeon).", "r²SCAN relaxation in a fixed cell, 3 runs (9 k-points): from 24 s (63 atoms, 4 steps) to 29 s (64 atoms, 5 steps) on 16 vCPUs (AMD EPYC), summing to 82 s.", "r²SCAN single point, 8 runs (63 atoms): from 16 s (9 k-points) to 37 s (9 k-points, spin-polarised) on 16 vCPUs (AMD EPYC), summing to 3.6 min.", "r²SCAN single point, 2 runs (8 atoms): 10 s (128 k-points) and 10 s (72 k-points) on 4 vCPUs (AMD EPYC).", "Together these used 89 vCPU-minutes.", "Its runs, timed or not, include those on the perfect crystal, but not any shared ones behind its element's energy."]}}